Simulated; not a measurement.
{"formula": "LiZnNiF6", "space_group": "P4_2nm", "property": "relaxed structure and formation energy", "method": {"name": "r²SCAN+U (U = 2.4 eV on Ni)", "program": "dft", "known_error": "On oxides and halides with a U in our tests, it missed measured formation enthalpies by 0.03 eV per atom and volumes by 1% on average. Its competing phases and elements may have used any of our builds. Put on one zero, their energies agreed within 0.13 meV per atom in nine of ten, but about one magnetic run in fifty ended in another state."}, "notes": ["A learned potential took the relaxation's first steps, and DFT finished it. No distortion of lower symmetry was looked for, except any that an order of spins or orbitals brings, so the crystal may be unstable against one.", "The hull is built from a list of measured and predicted phases of these elements, in the same method. Most of those were relaxed by a learned potential and then loosely by DFT, which in a few left the potential's cell as it was.", "The energies of the metals with a U, and of O₂, F₂ and Cl₂, each have a shift that is fitted to measured formation enthalpies.", "In our tests on fluorides of Cr and Co, the method favoured the metal's higher valence by about 0.2 eV per metal atom, which bears on the energy above the hull.", "A label such as F1 counts that element's sites, in the structure's order.", "The formation energy is relative to bcc Li, hcp Zn, Ni's fitted energy and F₂'s fitted energy.", "Our list of phases has no other structure of this formula, so none was compared.", "In our tests on five chlorides and bromides, the gap in r²SCAN with a U was up to 1.5 eV too narrow. We have tested no fluoride, whose gap may be several eV too narrow.", "r²SCAN+U can choose the wrong magnetic order, or give one to a crystal that really has none."], "caution": "Some of these results are doubtful; see the notes after them.", "structure": {"cell": {"a": 4.53, "c": 9.17}, "sites": [["Li", "2a", 0, 0, 0], ["Zn", "2a", 0, 0, 0.3419], ["Ni", "2a", 0, 0, 0.6722], ["F", "4c", 0.1972, 0.1972, 0.5144], ["F", "4c", 0.1958, 0.1958, 0.8307], ["F", "4c", 0.2192, 0.2192, 0.1734]], "relaxed_in": "r²SCAN+U (U = 2.4 eV on Ni)", "before_relaxation": {"source": "a calculated one from the Alexandria database", "space_group": "P4_2nm", "cell": {"a": 4.672, "c": 9.233}, "sites": [["Li", "2a", 0, 0, 0], ["Zn", "2a", 0, 0, 0.3325], ["Ni", "2a", 0, 0, 0.6669], ["F", "4c", 0.1923, 0.1923, 0.51], ["F", "4c", 0.1923, 0.1923, 0.8247], ["F", "4c", 0.2114, 0.2114, 0.1671]]}}, "values": {"formation_energy_eV_per_atom": -2.414, "energy_above_hull_meV_per_atom": 17, "band_gap_eV": 0.68, "gap_is_direct": false, "least_direct_gap_eV": 0.88, "density_g_per_cm3": 4.32, "volume_Å3_per_atom": 10.45, "magnetic_order": "ferromagnetic", "kind_of_order_is_decided_in_this_method": false, "net_moment_μB_per_formula_unit": 1.0, "dimensions_of_bonding": 3, "is_polar": true, "nearest_neighbours_Å": {"Ni–F": 1.8, "Li–F": 1.94, "Zn–F": 1.95}, "neighbours": {"Li": "6 F (2 at 1.94, 2 at 2.00 and 2 at 2.12 Å) [LiF₆ octahedron, angles 78 to 100°]", "Zn": "6 F (2 at 1.95, 2 at 2.02 and 2 at 2.09 Å) [ZnF₆ octahedron, angles 77 to 99°]", "Ni": "6 F (2 at 1.80 and 4 at 1.92 Å) [NiF₆ octahedron, angles 82 to 98°]", "F1": "1 Ni at 1.92 Å, 1 Li at 1.94 Å and 1 Zn at 2.02 Å", "F2": "1 Ni at 1.92 Å, 1 Zn at 1.95 Å and 1 Li at 2.00 Å", "F3": "1 Ni at 1.80 Å, 1 Zn at 2.09 Å and 1 Li at 2.12 Å"}, "shortest_distances_of_other_pairs_Å": {"Li–Ni": 3.01, "Zn–Ni": 3.03, "Li–Zn": 3.14}, "lowest_mixture_of_other_formulas": [{"formula": "Li2NiF6", "space_group": "P321", "share_of_atoms": 0.5, "formation_energy_eV_per_atom": -2.357, "structure_is_by_analogy": true}, {"formula": "ZnF2", "space_group": "P4_2/mnm", "share_of_atoms": 0.333, "formation_energy_eV_per_atom": -2.605, "structure_is_from": "the Materials Project"}, {"formula": "NiF2", "space_group": "P4_2/mnm", "share_of_atoms": 0.167, "formation_energy_eV_per_atom": -2.309, "structure_is_from": "the Materials Project"}], "energy_above_that_mixture_meV_per_atom": 17}, "notes_on_the_results": {"notes": ["The lowest orders that were compared lie within 1 meV per magnetic atom of each other, so in this method the crystal would order only below about 10 K, if at all, unless other pairs of spins couple more strongly.", "Through its 6 F, Li shares edges with 1 Zn and 1 Ni, and corners with 4 Zn and 4 Ni. Through its 6 F, Zn shares edges with 1 Li and 1 Ni, and corners with 4 Li and 4 Ni. Through its 6 F, Ni shares edges with 1 Li and 1 Zn, and corners with 4 Li and 4 Zn.", "The magnetic order is undecided, since the lowest states are too close to rank with confidence.", "Occupations of the d shells' natural orbitals, out of 1 for each spin, with U = 2.4 eV on Ni: Ni, majority 1.00 × 4, 0.48 and minority 1.00 × 3, 0.29, 0.20.", "The electrons with a U may settle in several states, and this is the lowest that a search found in this cell.", "The band gap is indirect, from X to A. Both edges of the gap belong to the majority spin. The least direct gap within one spin lies at a point near k = (0.32, 0.32, 0). Here k is in the reciprocal axes of the conventional cell."]}, "run_times": {"relaxation_and_ground_state": ["The learned potential PET-OMat, first guess at the structure, which DFT may not use (18 atoms): 12 s on 4 vCPUs (AMD EPYC).", "r²SCAN+U single point, 15 runs: from 9 s (18 atoms, 64 k-points, light settings) to 1.7 min (18 atoms, 196 k-points, spin-polarised) on 4 vCPUs (Intel Xeon), summing to 9.2 min.", "r²SCAN+U single point, 6 runs (spin-polarised): from 18 s (18 atoms, 256 k-points) to 48 s (36 atoms, 98 k-points) on 16 vCPUs (Intel Xeon), summing to 2.8 min.", "r²SCAN+U search for the lowest filling of the orbitals, 4 runs (18 atoms, spin-polarised, light settings): from 45 s (16 k-points) to 17 min (18 k-points) on 4 vCPUs (Intel Xeon), summing to 41 min.", "r²SCAN+U relaxation, 2 runs (18 atoms, spin-polarised): 20 s (75 k-points, 6 steps) and 42 s (100 k-points, 9 steps) on 16 vCPUs (Intel Xeon).", "r²SCAN+U single point with band energies, 2 runs (18 atoms, 196 k-points, spin-polarised): 15 s (bands at 25 k-points) and 30 s (bands at 74 k-points) on 16 vCPUs (Intel Xeon).", "Together these used 4.6 vCPU-hours."]}}